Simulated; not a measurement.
{"reaction": "SbH2(OtBu) → SbH2 + OtBu", "what": "Loss of OtBu from (tert-butoxo)dihydridoantimony as a radical, in the gas", "ligands": {"OtBu": "tert-butoxo"}, "about": "Each species is calculated as one uncharged molecule in vacuum, in its lowest form found, whatever its form in a real solid, liquid or vapour. Molecules are chosen to fill series, and some have never been made.", "series": ["Loss of OtBu from MH2(OtBu) as a radical, in the gas", "Loss of X from SbH2X as a radical, in the gas", "Loss of OtBu from Sb(OtBu)Z2 as a radical, in the gas"], "method": {"program": "The DFT code, in Gaussian basis sets, with all electrons and scalar relativity (X2C).", "structures": "Shapes, conformers and spins were searched with the learned potential OrbMol-v2. The lowest few of each spin were then relaxed in PBE0-D3(BJ), which also gave the harmonic vibrations. That used x2c-TZVPPall on C and H, and the energies' basis on other atoms.", "energies": "Single points on those structures, each with a search for lower electronic states, in x2c-TZVPPall (quadruple zeta from K on) with added diffuse functions, and with no counterpoise correction. Open shells are unrestricted, and so is a singlet where that lowers it. Each species has the spin that is lowest in ωB97M-V, which is the main method. ωB97M(2) is a double hybrid.", "CCSD(T)": "On restricted Hartree–Fock orbitals, in x2c-TZVPPall, plus MP2's change on going to x2c-QZVPPall with added diffuse functions. Hf to Hg instead have cc-pwCVTZ-PP and cc-pwCVQZ-PP, with core potentials. The valence is correlated, with any shells just under it, and the rest is frozen. It isn't extrapolated to a complete basis.", "thermal_terms": "An ideal gas at 1 bar, of rigid rotors with PBE0-D3(BJ)'s unscaled harmonic vibrations. The entropy of modes under about 100 cm⁻¹ is damped by Grimme's formula. Only one conformer counts, so entropies and free energies of floppy molecules are rough. All the methods share these terms, and the spin–orbit shift.", "charges_and_bond_orders": "Intrinsic charges and spin populations come from the DFT code's own form of intrinsic atomic orbitals, and bond orders are Wiberg–Mayer indices in similar orbitals.", "spin_orbit_coupling": "Its shift is that of self-consistent two-component PBE0, in a triple-zeta basis with spin–orbit core potentials on heavy atoms. A light degenerate radical has its first-order lowering instead, and a free F, Cl or Br atom has its hydride's shift plus that lowering (an atom's from the DFT code's built-in PBE atom)."}, "check_against_measurements": "This reaction counts as unchecked, as the check had too few cases like it. On 36 measured main-group bond enthalpies (nearly all to H, halogens or alkyls, and none of them to Ga or In), ωB97M-V is off by a mean of 10 kJ/mol (3.1%), and passes the marks that were set beforehand.", "check_of_the_search": "Of 139 random reactions that were searched again, with 2.5 times the effort and other random starts, 0 of 263 species and 2 of 32 saddles came out over 4 kJ/mol lower. The largest fall in a barrier was 41 kJ/mol (13%). The reaction enthalpies moved by a mean of 0.1 kJ/mol (0.04%). That leaves out 1 whose repeat hadn't ended.", "products_less_reactants": {"enthalpy_at_298_K_kJ_per_mol": {"ωB97M-V": 265.0, "PBE0-D3(BJ)": 254.7, "r²SCAN-D4": 248.3, "ωB97M(2)": 275.5, "CCSD(T)": 273.6}, "agreement": "The 5 values agree on its sign. They span 27 kJ/mol, or 10% of ωB97M-V's.", "its_parts_kJ_per_mol": {"ωB97M-V electronic energy": 278.0, "spin–orbit shift": -1.8, "PBE0-D3(BJ) zero-point energy": -15.5, "heating to 298 K": 4.3}, "PBE0-D3(BJ)_entropy_at_298_K_J_per_mol_K": 166, "ωB97M-V_Gibbs_energy_at_1_bar_kJ_per_mol": {"298 K": 216, "500 K": 181, "700 K": 147}, "D3(BJ)_dispersion's_part_of_PBE0's_value_kJ_per_mol": 13.1}, "the_broken_bond_in_PBE0-D3(BJ)": {"ligand": "OtBu", "distances_Å": {"Sb–O": 1.959}, "bond_order": 0.78, "relaxed_force_constant_N_per_m": 307, "ligand's_intrinsic_charge_e": -0.46, "ligand's_Bader_charge_e": -0.62, "electronic_energy_to_part_the_unrelaxed_fragments_kJ_per_mol": 273, "their_relaxation_afterwards_kJ_per_mol": {"the rest": 0, "the ligand": -6}}, "ceilings_on_the_rate": {"method": "A rough ceiling, as no path was searched: the equilibrium constant, times the rate at which the two products would rejoin if every collision of hard spheres 5 Å across did so, and at most kT/h. A barrier to rejoining, a change of spin or the need to line up makes the real rate lower, perhaps by powers of ten. It's the forward rate alone, in the high-pressure limit, so a small molecule at a reactor's pressure can be far slower, and a surface far faster. The rates aren't checked against measurements, and an error of 10 kJ/mol changes one 8-fold at 300 °C. The methods share their entropies, whose error can be tenfold too, and isn't in the spread.", "200 °C": {"log10_of_the_rate_per_s": {"ωB97M-V": -10.8, "PBE0-D3(BJ)": -9.6, "r²SCAN-D4": -8.9, "ωB97M(2)": -11.9, "CCSD(T)": -11.7}, "spread_across_methods_in_powers_of_ten": 3.0, "in_ωB97M-V": {"set_by": "the products' parting", "ΔH_kJ_per_mol": 264, "log10_of_the_prefactor_of_exp(−ΔH/RT)_per_s": 18.4}}, "300 °C": {"log10_of_the_rate_per_s": {"ωB97M-V": -5.7, "PBE0-D3(BJ)": -4.7, "r²SCAN-D4": -4.2, "ωB97M(2)": -6.6, "CCSD(T)": -6.5}, "spread_across_methods_in_powers_of_ten": 2.5, "in_ωB97M-V": {"set_by": "the products' parting", "ΔH_kJ_per_mol": 263, "log10_of_the_prefactor_of_exp(−ΔH/RT)_per_s": 18.3}}, "400 °C": {"log10_of_the_rate_per_s": {"ωB97M-V": -2.1, "PBE0-D3(BJ)": -1.3, "r²SCAN-D4": -0.8, "ωB97M(2)": -2.9, "CCSD(T)": -2.8}, "spread_across_methods_in_powers_of_ten": 2.1, "in_ωB97M-V": {"set_by": "the products' parting", "ΔH_kJ_per_mol": 262, "log10_of_the_prefactor_of_exp(−ΔH/RT)_per_s": 18.2}}}, "species": [{"species": "SbH2(OtBu)", "name": "(tert-butoxo)dihydridoantimony", "formula": "C4H11OSb", "spin": "singlet", "starts_relaxed": {"by the learned potential": 32, "by DFT, until clearly higher": 3}, "in_PBE0-D3(BJ)": {"bonds_to_the_centre": [{"ligand": "H", "count": 2, "distances_Å": {"Sb–H": 1.722}, "bond_order": 0.94, "relaxed_force_constant_N_per_m": 213, "ligand's_intrinsic_charge_e": -0.13}, {"ligand": "OtBu", "count": 1, "distances_Å": {"Sb–O": 1.959}, "bond_order": 0.78, "relaxed_force_constant_N_per_m": 307, "ligand's_intrinsic_charge_e": -0.46}], "angles_degrees": {"H–Sb–H": [90], "H–Sb–O": [98, 99]}, "centre's_charge_e": {"intrinsic": 0.72, "Bader": 1.32}, "dipole_moment_D": 0.91, "highest_filled_level_eV": -7.36, "orbital_gap_eV": 6.46, "zero_point_energy_kJ_per_mol": 365.1, "entropy_at_298_K_J_per_mol_K": 392, "strongest_harmonic_infrared_bands_[cm⁻¹,km/mol]": [[708, 50], [964, 142], [1213, 133], [1913, 369], [3136, 84]], "atoms_Å": "Sb 0.000 0.000 0.000; H -1.698 0.083 -0.275; H -0.142 1.258 1.169; C 0.039 -0.807 3.511; C -0.649 -1.679 2.471; C -0.486 -3.150 2.826; C -2.123 -1.327 2.363; O 0.015 -1.540 1.211; H 1.097 -1.065 3.576; H -0.414 -0.947 4.495; H -0.046 0.250 3.252; H 0.573 -3.410 2.862; H -0.968 -3.774 2.073; H -0.933 -3.366 3.799; H -2.600 -1.917 1.579; H -2.263 -0.268 2.133; H -2.632 -1.531 3.307"}}, {"species": "SbH2", "name": "antimony dihydride", "formula": "H2Sb", "spin": "doublet", "⟨S²⟩_in_ωB97M-V": 0.754, "starts_relaxed": {"by the learned potential": 8, "by DFT, until clearly higher": 3}, "in_PBE0-D3(BJ)": {"bonds_to_the_centre": [{"ligand": "H", "count": 2, "distances_Å": {"Sb–H": 1.712}, "bond_order": 0.99, "relaxed_force_constant_N_per_m": 225, "ligand's_intrinsic_charge_e": -0.09}], "angles_degrees": {"H–Sb–H": [90]}, "centre's_charge_e": {"intrinsic": 0.17, "Bader": 0.66}, "centre's_intrinsic_spin_population": 1.05, "dipole_moment_D": 0.24, "highest_filled_level_eV": -6.38, "orbital_gap_eV": 3.27, "zero_point_energy_kJ_per_mol": 28.4, "entropy_at_298_K_J_per_mol_K": 235, "strongest_harmonic_infrared_bands_[cm⁻¹,km/mol]": [[839, 34], [1955, 329]], "atoms_Å": "Sb 0.000 0.000 0.000; H -0.379 -0.362 1.630; H 1.387 -0.999 0.090"}}, {"species": "OtBu", "name": "tert-butoxyl radical", "formula": "C4H9O", "smiles": "CC(C)(C)[O]", "spin": "doublet", "⟨S²⟩_in_ωB97M-V": 0.754}], "run_times": ["search over shapes, conformers and spins, with the learned potential OrbMol-v2, 3 runs (3 to 17 atoms): 14 to 113 s each on 4 vCPUs (AMD EPYC, Intel Xeon).", "PBE0-D3(BJ) relaxations and vibrations, in the DFT code (17 atoms): 270 s on 8 vCPUs (AMD EPYC).", "single points in four functionals, with PBE0's charges and bond orders, in the DFT code (17 atoms): 111 s on 8 vCPUs (AMD EPYC).", "PBE0-D3(BJ) relaxations and vibrations, in the DFT code, 2 runs (3 to 14 atoms): 41 to 50 s each on 4 vCPUs (AMD EPYC).", "single points in four functionals, with PBE0's charges and bond orders, in the DFT code, 2 runs (3 to 14 atoms): 16 to 85 s each on 4 vCPUs (AMD EPYC).", "PBE0 single points without and with spin–orbit coupling, in the DFT code, 3 runs (3 to 17 atoms): 6 to 50 s each on 4 vCPUs (AMD EPYC).", "CCSD(T) in a triple-zeta basis, and MP2 in a quadruple-zeta one, in the DFT code, 2 runs (14 to 17 atoms): 158 to 287 s each on 16 vCPUs (AMD EPYC).", "CCSD(T) in a triple-zeta basis, and MP2 in a quadruple-zeta one, in the DFT code (3 atoms): 6 s on 4 vCPUs (AMD EPYC).", "PBE0-D3(BJ) single points of the two unrelaxed fragments, in the DFT code (14 atoms): 15 s on 4 vCPUs (AMD EPYC)."]}